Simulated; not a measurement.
{"formula": "TiPdZn", "space_group": "P4/nmm", "property": "electric field gradients and quadrupole couplings", "method": {"name": "r²SCAN", "program": "our DFT code", "known_error": "In our tests on 74 crystals, 83 quadrupole couplings of various elements lay typically 10% from the measured ones, and within 25% four times in five, though small ones can be far off."}, "notes": ["The gradients are for atoms at rest. Vzz is the tensor's principal value of largest size. A coupling is the size of eQVzz/h, for the isotope's tabulated quadrupole moment Q (Stone, IAEA, INDC(NDS)-0833, 2021).", "The gradient at Pd is what is left of large parts that cancel. In our repeats of gradients over 0.3 × 10²¹ V/m² that passed our other checks, our DFT code's and VASP's sizes differed by over a quarter at 3 of 36 sites of Pd and 12 of 55 of Pt."], "caution": "Some of these results are doubtful; see the notes after them.", "structure": {"origin_choice": 2, "cell": {"a": 3.139, "c": 9.072}, "sites": [["Ti", "2c", 0.25, 0.25, 0.0945], ["Pd", "2c", 0.25, 0.25, 0.7368], ["Zn", "2c", 0.25, 0.25, 0.4236]], "relaxed_in": "r²SCAN", "starting_structure": "a calculated one from the Open Quantum Materials Database"}, "values": {"sites": {"Ti": {"Vzz_1e21_V_per_m2": 2.33, "asymmetry": 0.0, "isotope": "49Ti", "quadrupole_coupling_size_MHz": 13.9, "highest_NQR_line_MHz": 2.98}, "Pd": {"Vzz_1e21_V_per_m2": -7.4, "asymmetry": 0.0, "isotope": "105Pd", "quadrupole_coupling_size_MHz": 118, "highest_NQR_line_MHz": 35.4}, "Zn": {"Vzz_1e21_V_per_m2": -1.84, "asymmetry": 0.0, "Vzz_axis": "along c (towards a neighbouring Pd)", "isotope": "67Zn", "quadrupole_coupling_size_MHz": 5.42, "highest_NQR_line_MHz": 1.62}}}, "ground_state": {"method": "r²SCAN", "program": "our DFT code", "energy_above_hull_meV_per_atom": 49, "magnetic_order": "none"}, "notes_on_the_results": {"notes": ["At Ti and Pd, a coarser mesh of k-points may change the gradient by up to a quarter, or by 0.04 × 10²¹ V/m² where it is small.", "The remaining notes are on the crystal's structure and ground state.", "The crystal lies 49 meV per atom above another structure of this formula, one built by analogy with a form of TiPtAl, in space group P6_3/mmc."]}, "run_times": {"this_property": ["Our DFT code, r²SCAN single point with electric field gradients (6 atoms, 4,332 k-points): 17 s on 16 vCPUs (Intel Xeon).", "Our DFT code, r²SCAN single point with electric field gradients (6 atoms, 1,960 k-points): 24 s on 4 vCPUs (Intel Xeon).", "Together these used 6.1 vCPU-minutes."]}}